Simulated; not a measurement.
{"formula": "Cu2O", "space_group": "P2_1/m", "property": "Seebeck coefficient against doping and temperature", "of": {"carriers": "holes"}, "method": {"name": "Boltzmann equation at a constant relaxation time, on HSE06's bands with spin–orbit coupling", "program": "The DFT code and BoltzTraP2 26.3.1", "known_error": "In our tests on five undoped semimetals at 300 K, it had the wrong sign in two, and missed the measured coefficients by 8 to 79 μV/K, while it gave another, Fe₂VAl, a false gap of about 1 eV. In later tests with the DFT code on ScAs and WSi₂, whose bands overlap by over 1 eV, it had the right signs, and missed their small coefficients by up to 7 μV/K. Our only test on a doped crystal whose bands overlap by over 0.1 eV in r²SCAN was Cu₃SbSe₄, which is really a semiconductor, and there it missed measured coefficients by up to 370 μV/K. Our tests had bands that were fitted to HSE06's levels at fewer k-points."}, "notes": ["The undoped values hang on the gap, and the coefficient above all on the assumption that electrons and holes have the same relaxation time. At 300 K they hold only for a perfect crystal, since a real one's defects can outnumber so few carriers.", "Each mass is that of one parabolic band with as many holes and the same conductivity or Seebeck coefficient. Those are of the holes alone, and count the undoped crystal's own among them.", "The values without an axis are for grains of all orientations side by side. In so low a symmetry the axes are the conductivity's principal ones, which are found anew at each doping and temperature.", "While one sign of carrier conducts, the coefficient depends on how the relaxation time changes with energy, and not on its length. The second set of values has scattering in proportion to the density of states, which in doped crystals missed measurements by more, nearly always falling short, and sometimes had the wrong sign.", "Doping only moves the Fermi level in the static crystal's bands, which is crude at 10²¹ per cm³. Phonon drag and polarons are left out, and whether the crystal can be so doped or so heated isn't calculated.", "The remaining notes are on the crystal's structure and ground state.", "r²SCAN binds monovalent Cu in oxides too weakly against divalent Cu and the metal, by about 0.1 eV for each Cu atom in our test against measurement. So it makes Cu₂O unstable against CuO and Cu, though the real one is stable.", "r²SCAN puts Cu's and Ag's filled d levels too high, so such a compound's gap is typically 0.8 to 1.5 eV too narrow, and can close."], "caution": "Some of these results are doubtful; see the notes after them.", "values": {"net_doping_per_cm3": [1e+18, 1e+19, 1e+20, 1e+21], "seebeck_coefficient_microvolt_per_K": {"300 K": [423, 232, 83, 38], "600 K": [150, 321, 155, 71], "900 K": [-118, 221, 215, 102]}, "seebeck_coefficient_with_scattering_by_density_of_states_microvolt_per_K": {"300 K": [367, 180, 46, 5], "600 K": [-269, 220, 94, 9], "900 K": [-252, -150, 120, 19]}, "seebeck_coefficient_by_axis_microvolt_per_K": {"best conducting": {"300 K": [420, 228, 80, 26], "600 K": [260, 316, 144, 53], "900 K": [-254, 261, 196, 81]}, "second": {"300 K": [429, 238, 87, 56], "600 K": [-123, 329, 156, 101], "900 K": [-42, 196, 210, 137]}, "third": {"300 K": [428, 239, 95, 33], "600 K": [265, 329, 205, 63], "900 K": [103, 150, 290, 89]}}, "conductivity_over_relaxation_time_1e18_per_ohm_m_s": {"300 K": [0.059, 0.57, 4.9, 37], "600 K": [0.092, 0.51, 4.6, 36], "900 K": [0.55, 0.61, 4.3, 34]}, "conductivity_over_relaxation_time_by_axis_1e18_per_ohm_m_s": {"best conducting": {"300 K": [0.11, 1.1, 8.9, 48], "600 K": [0.14, 0.92, 8.1, 46], "900 K": [0.75, 0.96, 7.1, 44]}, "second": {"300 K": [0.048, 0.48, 4.4, 38], "600 K": [0.081, 0.44, 4.1, 37], "900 K": [0.68, 0.5, 3.7, 35]}, "third": {"300 K": [0.016, 0.16, 1.5, 26], "600 K": [0.054, 0.17, 1.7, 25], "900 K": [0.22, 0.37, 2.0, 24]}}, "undoped_seebeck_coefficient_microvolt_per_K": {"300 K": -380, "600 K": -215, "900 K": -158}, "undoped_seebeck_coefficient_with_scattering_by_density_of_states_microvolt_per_K": {"300 K": -614, "600 K": -339, "900 K": -247}, "undoped_seebeck_coefficient_by_axis_microvolt_per_K": {"best conducting": {"300 K": -645, "600 K": -368, "900 K": -263}, "second": {"300 K": -184, "600 K": -112, "900 K": -93}, "third": {"300 K": 51, "600 K": 51, "900 K": 42}}, "undoped_conductivity_over_relaxation_time_1e18_per_ohm_m_s": {"300 K": 0.0013, "600 K": 0.11, "900 K": 0.6}, "undoped_conductivity_over_relaxation_time_by_axis_1e18_per_ohm_m_s": {"best conducting": {"300 K": 0.0018, "600 K": 0.16, "900 K": 0.87}, "second": {"300 K": 0.0015, "600 K": 0.13, "900 K": 0.72}, "third": {"300 K": 0.00044, "600 K": 0.039, "900 K": 0.22}}, "undoped_carriers_of_each_sign_per_cm3": {"300 K": 4600000000000000.0, "600 K": 4.4e+17, "900 K": 2.7e+18}, "fermi_level_below_the_valence_band_top_eV": {"300 K": [-0.06, 0.0, 0.12, 0.41], "600 K": [-0.18, -0.06, 0.09, 0.39], "900 K": [-0.24, -0.15, 0.05, 0.37]}, "conductivity_mass_in_electron_masses": {"300 K": [0.48, 0.49, 0.57, 0.76], "600 K": [0.55, 0.56, 0.61, 0.78], "900 K": [0.62, 0.62, 0.66, 0.83]}, "seebeck_mass_in_electron_masses": {"300 K": [0.58, 0.58, 0.63, 1.3], "600 K": [0.63, 0.64, 0.69, 1.2], "900 K": [0.74, 0.74, 0.8, 1.2]}, "highest_power_factor_over_relaxation_time_1e10_W_per_m_K2_s": {"300 K": 5.4, "600 K": 18, "900 K": 36}, "doping_at_that_power_factor_per_cm3": {"300 K": 9e+20, "600 K": 1e+21, "900 K": 1e+21}, "seebeck_coefficient_at_that_power_factor_microvolt_per_K": {"300 K": 41, "600 K": 71, "900 K": 102}, "with_a_coefficient_of_at_least_100_microvolt_per_K": {"highest_power_factor_over_relaxation_time_1e10_W_per_m_K2_s": {"300 K": 3.8, "600 K": 13}, "doping_at_that_power_factor_per_cm3": {"300 K": 4e+19, "600 K": 3e+20}, "seebeck_coefficient_at_that_power_factor_microvolt_per_K": {"300 K": 138, "600 K": 101}}, "gap_of_these_bands_eV": 0.35}, "structure": {"cell": {"a": 3.211, "b": 5.191, "c": 4.547, "beta": 99.09}, "sites": [["Cu", "2a", 0, 0, 0], ["Cu", "2d", 0.5, 0, 0.5], ["O", "2e", 0.1433, 0.25, 0.2929]], "relaxed_in": "r²SCAN", "starting_structure": "a calculated one from the Open Quantum Materials Database"}, "ground_state": {"method": "r²SCAN", "program": "dft", "energy_above_hull_meV_per_atom": 162, "magnetic_order": "none"}, "notes_on_the_results": {"notes": ["HSE06's levels were calculated at every k-point. A rough fit to them, from r²SCAN's bands, served only to choose the first of those k-points.", "The bands have a gap of 0.35 eV, against an overlap of 0.29 eV in r²SCAN with spin–orbit coupling. HSE06 was made self-consistent on a thin k-mesh, which can widen a narrow gap by about 0.05 eV.", "Within 0.3 eV of their top, the valence bands have maxima at the zone-boundary point k = (0.5, 0, −0.5) (one valley) and at Γ (one valley, 0.30 eV lower). Here k is in the reciprocal axes of the conventional cell. Valleys with a barrier of under 15 meV between them count as one. Where two bands cross, the interpolation can make the crossing look like a valley.", "The sums count the calculated bands' states within 1.2 eV of the band edges, with BoltzTraP2's limit on the Fermi function's argument (fd._FD_XMAX) set to 60. For the second set, our script finds the mean squared velocity at each energy in bins of 0.005 meV, on up to eight randomly shifted k-meshes.", "BoltzTraP2 interpolated the bands from 336 k-points that symmetry leaves distinct, and misses further points near the edges by about 1 meV. As a check, the sums were repeated with those further points in the interpolation, with other random shifts. That changes the given tables of Seebeck coefficients and conductivities by 2% or less, with a coefficient's size taken as at least 86 μV/K and at most 500.", "If the real crystal has a gap, even HSE06 may leave it too narrow or closed, since the structure was relaxed without one, which can move the bonds that set it.", "The undoped crystal's own electrons and holes change the coefficient by 10 μV/K or more up to 10¹⁸ per cm³ at 600 K and up to 10¹⁹ at 900 K, and the second set's often at heavier doping and lower temperature too. Those values, of which some even have their sign reversed, hang on the gap, and on giving electrons and holes the same relaxation time.", "The highest power factor is sought among the dopings of 10¹⁷ to 10²¹ per cm³ that give the coefficient the carriers' own sign, and leave the Fermi level within 0.5 eV of the gap. At 600 and 900 K it is still rising at one of those limits. At 300 and 600 K its coefficient is under 100 μV/K in size, so the carriers' own conduction of heat would leave a poor thermoelectric.", "The remaining notes are on the crystal's structure and ground state.", "The crystal's relaxation began in space group P2_1 with 6 atoms in the primitive cell, and ended within 0.03 Å of the higher symmetry of space group P2_1/m.", "Another structure of this formula, a measured one (COD 9007497) in space group Pn-3m, lies 136 meV per atom below the crystal."]}, "run_times": {"this_property": ["r²SCAN+SOC single point with band energies, 7 runs (6 atoms, 672 k-points): from 26 s (bands at 20 k-points) to 50 s (bands at 158 k-points) on 16 vCPUs, summing to 4.8 min.", "Gaussian-process model of a hybrid's correction to the bands, 4 runs: 2 s each on 4 vCPUs (AMD EPYC), summing to 8 s.", "HSE06+SOC single point with band energies, 3 runs (6 atoms, 48 k-points, light settings): from 45 s (bands at 20 k-points) to 1.9 min (bands at 27 k-points) on 16 vCPUs, summing to 3.8 min.", "HSE06+SOC single point with band energies, 3 runs (6 atoms, 48 k-points, light settings): from 1.9 min (bands at 6 k-points) to 6.1 min (bands at 204 k-points) on 16 vCPUs (Intel Xeon), summing to 13 min.", "BoltzTraP2, band interpolation and Boltzmann transport, 2 runs (6 atoms, 4 bands): 16 s (336 irreducible k-points) and 19 s (368 irreducible k-points) on 4 vCPUs (AMD EPYC).", "BoltzTraP2, band interpolation and search for valleys (6 atoms, 4 bands, 336 irreducible k-points): 9 s on 4 vCPUs (AMD EPYC).", "Together these used 5.7 vCPU-hours."]}}